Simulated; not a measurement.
{"formula": "FeRh3Ga2", "space_group": "P-3m1", "property": "Bader charges", "method": {"name": "r²SCAN, with Bader's analysis of the density", "program": "our DFT code", "known_error": "In our tests on over 100 crystals, our DFT code's and VASP's mean charges of an element differed by 0.01 e in the median, and by about 0.3 e at most, in perchlorates, where our DFT code's match a calculation with all the electrons."}, "notes": ["A Bader charge is not an oxidation state: in a salt it's usually smaller, and in an alloy it also counts how the atoms share the space.", "Our own script averages the atoms' charges, and gives any maximum of the density on a bond between two like atoms of a non-metal or metalloid to those atoms.", "Electrons between the atoms, as in an electride, count as an atom's unless the density has a maximum there.", "The remaining notes are on the crystal's structure and ground state.", "r²SCAN puts the magnetic metals Cr, Fe and Co too low in energy beside many of their compounds, so one that has been made can seem unstable, most of all where that element is among its competing phases.", "r²SCAN can give a metal moments that are too large, or that the real one lacks, and can choose the wrong order."], "values": {"mean_charges_e": {"Fe": 0.75, "Rh": -0.66, "Ga": 0.62}, "mean_basin_volumes_Å3": {"Fe": 10.0, "Rh": 16.3, "Ga": 10.9}}, "structure": {"cell": {"a": 4.235, "c": 5.191}, "sites": [["Fe", "1a", 0, 0, 0], ["Rh", "1b", 0, 0, 0.5], ["Rh", "2d", "1/3", "2/3", 0.1692], ["Ga", "2d", "1/3", "2/3", 0.6759]], "relaxed_in": "r²SCAN", "starting_structure": "a guess, made by putting other elements into another crystal's structure, and relaxing or resizing it with learned potentials"}, "ground_state": {"method": "r²SCAN", "program": "our DFT code", "energy_above_hull_meV_per_atom": 1, "magnetic_order": "ferromagnetic"}, "run_times": {"this_property": ["Our DFT code, r²SCAN single point with Bader charges (6 atoms, 1,152 k-points, spin-polarised): 63 s on 4 vCPUs (AMD EPYC)."]}}